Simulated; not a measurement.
{"formula": "Ir2S3", "space_group": "Pbcn", "property": "surface energy and band edges", "of": {"face": "(1 0 0)", "termination": "S, with Ir at 0.36 Å beneath it as cut"}, "method": {"name": "r²SCAN on a slab, with HSE06 for the band edges that are marked so", "program": "dft", "known_error": "In our tests on ten faces, ionisation energies were on average 0.4 eV off in HSE06 and 0.8 in r²SCAN, and up to 1.1 and 1.7 too low (MgO), and seven faces' affinities 0.3 and 0.4 eV off on average, and up to 0.9 and 1.2; the surface energy is untested."}, "notes": ["The band edges are the crystal's own, and leave out the face's states in the gap.", "The cut breaks 10.8 Ir–S (2.39 Å) bonds per nm², for the two new faces together.", "The slab is bare and stoichiometric. A learned potential (PET-OMat) chose its cut and starting positions, from which r²SCAN relaxed it, with its middle held. A reconstruction may have been missed.", "The values leave out spin–orbit coupling."], "structure": {"cell": {"a": 8.502, "b": 6.027, "c": 6.167}, "sites": [["Ir", "8d", 0.1078, 0.2493, 0.0297], ["S", "4c", 0, 0.5452, 0.25], ["S", "8d", 0.1502, 0.1093, 0.391]], "relaxed_in": "r²SCAN", "starting_structure": "a calculated one from the Materials Project", "slab": {"atoms": 60, "thickness_A": 25.5, "surface_cell": {"a": 6.03, "b": 6.17, "gamma": 90.0}}}, "values": {"surface_energy_J_per_m2": 1.05, "ionisation_energy_eV": 5.3, "electron_affinity_eV": 4.22, "ionisation_energy_hse06_eV": 5.59, "electron_affinity_hse06_eV": 3.81, "gap_at_face_eV": 0.83, "empty_surface_states_below_conduction_bottom_eV": 0.25, "tensile_surface_stress_averaged_over_directions_N_per_m": 0.1, "outer_atoms_move_out_from_slab_middle_A": {"S": 0.0}}, "ground_state": {"method": "r²SCAN", "program": "dft", "energy_above_hull_meV_per_atom": 0, "magnetic_order": "none"}, "notes_on_the_results": {"notes": ["The band edges in HSE06 rest on its gap for the crystal, of 1.78 eV. In our tests on eight semiconductors of Ru or Ir, HSE06's gaps were 0.3 eV wider than measured on average, and r²SCAN's were the nearer in six.", "The remaining notes are on the crystal's structure and ground state.", "At its size, the gap in r²SCAN is typically 20 to 40% too narrow, by our tests, and can be under half the real one."]}, "run_times": {"this_property": ["The learned potential PET-OMat, first guess at the structure, which DFT may not use (20 atoms): 10 s on 4 vCPUs (AMD EPYC).", "The learned potential PET-OMat, screening and relaxations of candidate slabs, 3 runs (at most 128 atoms): from 50 s (1 face) to 3.1 min (12 faces) on 16 vCPUs, summing to 5.9 min.", "r²SCAN relaxation in a fixed cell, 6 runs (cell with vacuum): from 14 s (40 atoms, 9 k-points, 5 steps) to 48 s (60 atoms, 16 k-points, 5 steps) on 16 vCPUs (AMD EPYC), summing to 3.2 min.", "r²SCAN single point, 9 runs: from 17 s (40 atoms, 20 k-points, cell with vacuum) to 1.7 min (60 atoms, 63 k-points, cell with vacuum) on 16 vCPUs (AMD EPYC), summing to 5.5 min.", "r²SCAN single point, 7 runs: from 12 s (20 atoms, 100 k-points) to 33 s (40 atoms, 6 k-points, cell with vacuum) on 4 vCPUs (AMD EPYC), summing to 2.6 min.", "r²SCAN single point with band energies, 3 runs (60 atoms, cell with vacuum): from 51 s to 84 s (both of those: 20 k-points, bands at 20 k-points) on 16 vCPUs (AMD EPYC), summing to 3.3 min.", "r²SCAN single point with band energies, 2 runs (20 atoms, bands at 1 k-point): 10 s (24 k-points) and 15 s (64 k-points) on 4 vCPUs (AMD EPYC).", "HSE06 single point with band energies (20 atoms, 64 k-points, bands at 3 k-points): 51 s on 16 vCPUs (AMD EPYC).", "HSE06 single point, 3 runs (40 atoms, cell with vacuum): from 72 s to 76 s (both of those: 6 k-points) on 16 vCPUs (AMD EPYC), summing to 3.7 min.", "Together these used 6.2 vCPU-hours.", "These runs were for 4 cuts of its faces together."]}}